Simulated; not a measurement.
{"formula": "SrBi6O4(PO4)4", "space_group": "P-1", "property": "point defect", "of": {"defect": "Sr on Bi's site", "site": ["Bi", "2i", 0.4352, 0.7892, 0.0837]}, "method": {"name": "DD-RSH-CAM supercell at one k-point, with the atoms held where r²SCAN left them after a search in PBEsol, and corrected for its size", "program": "VASP 6.6.1, with our DFT code for the band gap and the permittivities, and pydefect 0.10.1 for the correction", "known_error": "This sort of defect wasn't checked systematically, but donors' levels deeper than 0.1 eV were 0.4 eV from measured ones on average, and anion vacancies' 0.2 eV."}, "notes": ["VASP then ran DD-RSH-CAM on four of the defect's structures and on the perfect cell, with the atoms held. Those are the states that were stable in r²SCAN or might become so, and the hybrid hasn't tested any other charge. The valence-band top is the perfect cell's highest level, moved by r²SCAN's step from its k-point to the true top, and the gap of 6.0 eV is DD-RSH-CAM's by our DFT code. These values leave out spin–orbit coupling, which narrows the ground state's gap by 0.55 eV. DD-RSH-CAM's share of exact exchange falls from 100% at short range to 24% at long range, which is the inverse of the crystal's electronic permittivity, and is half way between at 0.4 Å.", "This Sr has no valence electron left to give once the defect's charge is −1, so at +1 the further holes are on the host's atoms. Only the nearest neighbours are listed, so longer bonds may be left out.", "The remaining notes are on the crystal's structure and ground state.", "With spin–orbit coupling a gap in r²SCAN is usually too narrow, so it needn't be nearer the real one than the gap without."], "caution": "Some of these results are doubtful; see the notes after them.", "values": {"host_band_gap_eV": 6.05, "stable_charges": null, "transition_levels": [{"charges": "+1/0", "above_valence_band_eV": null, "below_conduction_band_eV": null}, {"charges": "0/-1", "above_valence_band_eV": 1.35, "below_conduction_band_eV": 4.69}]}, "structure": {"cell": {"a": 6.979, "b": 7.625, "c": 9.215, "alpha": 107.25, "beta": 93.22, "gamma": 112.18}, "sites": [["Sr", "1a", 0, 0, 0], ["Bi", "2i", 0.1941, 0.6954, 0.6731], ["Bi", "2i", 0.3322, 0.1262, 0.5102], ["Bi", "2i", 0.4352, 0.7892, 0.0837], ["P", "2i", 0.0475, 0.2684, 0.7581], ["P", "2i", 0.3456, 0.3982, 0.2576], ["O", "2i", 0.0477, 0.7891, 0.4142], ["O", "2i", 0.1228, 0.8269, 0.1556], ["O", "2i", 0.1288, 0.261, 0.2782], ["O", "2i", 0.1493, 0.5005, 0.8333], ["O", "2i", 0.2123, 0.1779, 0.76], ["O", "2i", 0.3226, 0.9057, 0.9011], ["O", "2i", 0.353, 0.3261, 0.0844], ["O", "2i", 0.3737, 0.6196, 0.314], ["O", "2i", 0.4449, 0.9702, 0.6343], ["O", "2i", 0.4805, 0.6218, 0.6457]], "relaxed_in": "r²SCAN", "starting_structure": "a measured one from the Crystallography Open Database"}, "ground_state": {"method": "r²SCAN", "program": "our DFT code", "energy_above_hull_meV_per_atom": 0, "magnetic_order": "none"}, "notes_on_the_results": {"notes": ["Charges from +3 to −1 were calculated, in a supercell of 93 atoms whose images lie 10.1 Å apart. There, at one mean-value k-point, away from Γ, VASP relaxed 17 defect structures with PBEsol, and then, with r²SCAN, the best at each charge that the defect held. A relaxation stops, often at its first step in the second functional, once it is predicted to gain under 4 meV more in the first or 8 meV in the second, and that gain is counted. One that runs out of steps may have up to 50 meV left. The size correction (after Kumagai and Oba) uses a static permittivity of 17 to 58 by axis. Of three sites it is on the one that is lowest at a charge of −1, by 0.12 and 0.39 eV in PBEsol. Its other charges were started only there, and on another site its levels may differ.", "As the Fermi level rises through the gap, the defect's charge seems to go from +1 to 0, then −1. (+1/0) isn't settled, and came out 1.29 eV above the valence-band top and 4.76 eV below the conduction-band bottom. (0/−1) lies 1.35 eV above the valence-band top and 4.69 eV below the conduction-band bottom.", "Counting from the valence-band top, the study from r²SCAN's energies, in HSE06's gap of 4.9 eV, has (+1/0) unsettled at 0.44 eV; (0/−1) at 0.84 eV. That puts (0/−1) 4.09 eV below HSE06's conduction-band bottom. That study's energy at a charge of 0 isn't plain r²SCAN's, whose self-interaction tends to spread a carrier. The trapped hole's energy is taken from its orbital, as calculated in the same structure without that carrier. That study's figures are by VASP.", "At a charge of −1, it has 9 O at 2.50 to 3.02 Å, where Bi had 8 O at 2.26 to 2.77 Å, and lies 0.3 Å off the site. At a charge of 0, with one unpaired electron and 86% of the atoms' spin on one O, it has 9 O at 2.49 to 2.84 Å, where Bi had 8 O at 2.26 to 2.77 Å, and lies 0.4 Å off the site. At a charge of +1, it has 9 O at 2.53 to 2.81 Å, where Bi had 7 O at 2.26 to 2.70 Å, and lies 0.5 Å off the site, and one O atom has moved 1.2 Å off its site, and two O have formed a bond of 1.48 Å.", "At a charge of +1, DD-RSH-CAM leaves a force of 1.2 eV/Å, net of any in the perfect cell, on an atom, so that state might gain up to some tenths of an eV by relaxing. With self-interaction taken out, the study in r²SCAN traps a hole 0.84 eV from the valence-band top, at a charge of 0. Methods can differ by half an eV or more on such a carrier, even on one structure.", "These further numbers aren't settled. In r²SCAN, a state at a charge of +2 lies 0.41 eV below the two that cross at (+1/0). That study leaves it out, since it can't put a further, loosely held hole on the same footing as the trapped first one, and the hybrid hasn't tested that charge. That leaves the list of stable charges and the level (+1/0) unsettled.", "In the study in r²SCAN, the last hole at a charge of +1 is bound hardly more deeply, if at all, than one that traps itself in the perfect crystal, which gains 0.52 eV with its self-interaction avoided. So it may belong or pass to the host, and that charge may not be stable. In our tests on nine oxides of Zn, Cd or main-group metals, DD-RSH-CAM's gap was always wider than the measured one, by 0.7 eV on average. So this gap may be too wide, and levels may lie nearer one edge or both than is given.", "The remaining notes are on the crystal's structure and ground state.", "Without spin–orbit coupling, a wide gap in r²SCAN of an oxide of Bi is typically within about 10% of the measured edge of absorption."]}, "run_times": {"this_property": ["Our DFT code, r²SCAN DFPT permittivity and Born charges with their ground state (31 atoms, 24 k-points, further k-points of its own for the field's response): 35 s on 16 vCPUs (AMD EPYC).", "Our DFT code, RPA@r²SCAN dielectric matrix at one q-point with its ground state (31 atoms, 2 k-points, 1,776 empty bands, 150 eV screening cutoff): 73 s on 16 vCPUs (AMD EPYC).", "Our DFT code, DD-RSH-CAM single point (31 atoms, 18 k-points): 2.6 min on 16 vCPUs (AMD EPYC).", "Our DFT code, DD-RSH-CAM's screened stand-in single point with band energies (31 atoms, 18 k-points, bands at 4 k-points): 3.8 min on 16 vCPUs (AMD EPYC).", "Our DFT code, r²SCAN single point (31 atoms, 24 k-points): 7 s on 16 vCPUs (AMD EPYC).", "Our DFT code, HSE06 single point with band energies (31 atoms, 18 k-points, bands at 4 k-points): 3.6 min on 16 vCPUs (AMD EPYC).", "Our DFT code, r²SCAN single point with band energies (31 atoms, 60 k-points, bands at 4 k-points): 19 s on 16 vCPUs (AMD EPYC).", "Our DFT code, r²SCAN DFPT Γ-point phonons, permittivity and Born charges with their ground state (31 atoms, 24 k-points, further k-points of its own for the field's response): 2.0 min on 16 vCPUs (AMD EPYC).", "pydefect, finite-size charge corrections, 28 runs: 2 to 4 s each on 4 vCPUs, summing to 70 s.", "Its runs, timed or not, include those on the perfect crystal, and the semilocal search for the defect's structures."]}}